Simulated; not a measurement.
{"material": "ZnO with S on 4.17% of the anion sites, stress-free", "series": ["ZnO with n S on anion sites, in a cell of 48 formula units, stress-free: the number n changes"], "method": "Plane-wave PAW DFT in our DFT code, with static nuclei, in a neutral periodic cell of 48 formula units, Zn48O46S2. Structures were searched with the learned potential PET-MAD, which also proposed the steps, and relaxed on r²SCAN+rVV10's forces at the k-point (¼, ¼, ¼). Values in r²SCAN, PBEsol and LDA are each relaxed again in that functional, on its own lattice, and HSE06's are single points on the r²SCAN+rVV10 structures. Energies, gaps and charges are taken on four k-points that include Γ, after a search for lower electronic states, which also tries spin in the main method, and in the others if the gap is narrow. A gap is between the last filled and the first empty level there, a defect's included. The smooth cutoff is centred at 570 eV, or 510 eV in HSE06. The cell's size and c/a are free, and it keeps its hexagonal shape. Coordinations are Hoppe's effective ones, with their weighted bond lengths. The dopants' and vacancies' sites aren't searched again in the reversed state, so it can differ in energy. Uniform reversal is a climbing elastic band on which the columns of atoms along c are held in step. The atoms are otherwise free. A barrier is its top over the starting state. That top wasn't tested for a second unstable direction, so a lower way may lie beside it. The polarisation is half the charge that a reversal moves along c, by Berry phases. Those phases, and the images' and the reversed state's energies, are at (¼, ¼, ¼). The steepest slope is the field along c at which the band's own path would run downhill throughout. Nothing is relaxed in a field, so it only estimates the intrinsic coercive field. Real films switch by nuclei and moving walls, at lower fields. The free path holds no atoms, and its barrier depends on the cell's size. It was searched with PET-MAD, on which its way between the saddles rests. The other methods have only the saddle that is highest in the main one.", "known_errors": ["The checks against measurements give mean differences, for r²SCAN+rVV10 unless another method is named. Our marks were set beforehand. A value's is in brackets, and changes between compositions or stresses have to be within 50% of their size, with 80% going the right way.", "The polarisation, against the remanent one of AlScN, AlBN, AlYN, AlGdN, GaScN and ZnMgO films: 7% off on 15 values (mark 10%); the changes are 37% off; 6 of 6 go the right way. This met our marks.", "The steepest slope of a uniform reversal's energy against its polarisation, in stress-free cells, against alloy films' coercive fields: 4.0 times as large on 9 values (mark 50%). This missed our marks. In clamped AlScN it's 6 times. Films switch by nuclei and moving walls.", "That slope's relative changes, against those of coercive fields: the changes are 39% off; 12 of 14 go the right way. This met our marks.", "Barriers have no measured values. Other dopants weren't checked, nor the effects of vacancies.", "VASP's r²SCAN+rVV10 differs by 1% on 6 barriers (of 228 meV per formula unit on average).", "In undoped crystals, on 24 barriers (of 409 meV per formula unit on average), the differences from the RPA are 3% for r²SCAN+rVV10, 4% for r²SCAN, 8% for PBEsol, 4% for LDA and 2% for HSE06.", "The free path is searched twice, the second time harder, and the lower sound one is kept. ", "Our DFT code warns that the Berry phases' mesh is coarse, but 2×2×4 k-points changed 7 polarisations by 0.2% at most.", "Another quasi-random arrangement of the dopants changed 12 uniform barriers by 4% on average, and 19 meV per formula unit at most."], "starting_state": {"r²SCAN+rVV10": {"a_A": 3.247, "c_A": 5.235, "c_over_a": 1.612, "mean_u": 0.3794, "least_and_most_buckling_of_a_column_A": [0.32, 0.66], "volume_per_cation_site_A3": 23.9, "by_element": {"Zn": {"coordination": 3.9, "bond_A": 1.974, "bader_charge_e": 1.28}, "O": {"coordination": 4.0, "bond_A": 1.97, "bader_charge_e": -1.29}, "S": {"coordination": 4.1, "bond_A": 2.27, "bader_charge_e": -1.01}}}, "gap_eV": {"r²SCAN+rVV10": 1.23, "HSE06": 2.48}}, "uniform_reversal": {"by the layered hexagonal structure": {"motion": "Each buckled layer flattens, and buckles the other way.", "barrier_meV_per_formula_unit": {"r²SCAN+rVV10": 131.1, "r²SCAN": 140.9, "PBEsol": 140.4, "LDA": 145.0, "HSE06": 153.1}, "polarisation_uC_per_cm2": {"r²SCAN+rVV10": 84.2, "r²SCAN": 83.7, "PBEsol": 84.5, "LDA": 87.0}, "steepest_slope_as_a_field_there_and_back_MV_per_cm": {"r²SCAN+rVV10": [20.4, 20.5], "r²SCAN": [21.5, 21.6], "PBEsol": [21.2, 21.2], "LDA": [22.4, 22.5]}, "reversed_state's_energy_meV_per_formula_unit": {"r²SCAN+rVV10": 0.0, "r²SCAN": 0.0, "PBEsol": 0.0, "LDA": 0.0}, "r²SCAN+rVV10": {"anions'_mean_travel_against_the_cations_A": 1.263, "effective_charge_of_an_anion_over_that_travel_e": -1.99, "images": {"charge_switched_uC_per_cm2": [0.0, 6.4, 14.2, 24.1, 37.7, 56.9, 84.1, 110.8, 130.7, 144.4, 154.3, 161.9, 168.4], "energy_meV_per_formula_unit": [0.0, 8.4, 29.9, 59.6, 92.4, 120.1, 131.5, 120.7, 92.5, 59.5, 29.8, 8.4, 0.0], "largest_force_left_eV_per_A": 0.03}}, "top": {"r²SCAN+rVV10": {"a_A": 3.427, "c_A": 4.523, "c_over_a": 1.32, "mean_u": 0.4999, "least_and_most_buckling_of_a_column_A": [0.0, 0.0], "volume_per_cation_site_A3": 23.0, "by_element": {"Zn": {"coordination": 4.2, "bond_A": 2.025, "bader_charge_e": 1.3}, "O": {"coordination": 4.2, "bond_A": 2.019, "bader_charge_e": -1.31}, "S": {"coordination": 5.0, "bond_A": 2.265, "bader_charge_e": -1.01}}}, "gap_eV": {"r²SCAN+rVV10": 1.25, "HSE06": 2.34}}}}, "lowest_free_path_found": {"search": "PET-MAD relaxed 10 paths, towards 1 reversed state. The one that was kept, by its r²SCAN+rVV10 top, began as the route by the layered hexagonal structure, taken by single columns. It has 21 high summits in PET-MAD, of which r²SCAN+rVV10 refined 1.", "barrier_meV_per_formula_unit": {"r²SCAN+rVV10": 64.3, "r²SCAN": 58.1, "PBEsol": 56.2, "LDA": 63.8, "HSE06": 50.9}, "r²SCAN+rVV10": {"barrier_eV_per_cell": 3.09, "barrier_over_the_lowest_uniform_one": 0.49, "columns_at_the_top": {"under a fifth of the way": 7, "on their way": 1, "over four fifths of the way": 16}}, "top": {"r²SCAN+rVV10": {"a_A": 3.266, "c_A": 5.303, "c_over_a": 1.624, "mean_u": 0.5473, "least_and_most_buckling_of_a_column_A": [-0.68, 0.66], "volume_per_cation_site_A3": 24.49, "by_element": {"Zn": {"coordination": 3.9, "bond_A": 1.971, "bader_charge_e": 1.28}, "O": {"coordination": 3.9, "bond_A": 1.967, "bader_charge_e": -1.29}, "S": {"coordination": 4.0, "bond_A": 2.251, "bader_charge_e": -1.0}}}, "gap_eV": {"r²SCAN+rVV10": 1.21, "HSE06": 2.49}}}, "changes": {"from": "ZnO, stress-free", "the barrier to uniform reversal by the layered hexagonal structure, in meV per formula unit": {"r²SCAN+rVV10": 23.5, "r²SCAN": 22.1, "PBEsol": 18.7, "LDA": 20.6, "HSE06": 21.9, "methods_agree_on_the_sign": "yes"}, "the barrier on the lowest free path found, in meV per formula unit": {"r²SCAN+rVV10": -2.6, "r²SCAN": -3.8, "PBEsol": -3.6, "LDA": -3.4, "HSE06": -4.8, "methods_agree_on_the_sign": "yes"}, "the polarisation that reverses by the layered hexagonal structure, in μC/cm²": {"r²SCAN+rVV10": -1.2, "r²SCAN": -1.2, "PBEsol": -1.1, "LDA": -1.3, "methods_agree_on_the_sign": "yes"}}, "r²SCAN+rVV10_structure_at_the_top_by_the_layered_hexagonal_structure": {"cell_A": [[10.28, 0.0, 0.0], [0.0, 11.871, 0.0], [0.0, 0.0, 9.046]], "fractional_positions": {"Zn": "0.0013 0.0010 0.9699; 0.1667 0.2472 0.9699; 0.9990 0.1671 0.2199; 0.1667 0.4119 0.2199; 0.0013 0.0010 0.4699; 0.1667 0.2472 0.4699; 0.9990 0.1671 0.7199; 0.1667 0.4119 0.7199; 0.0032 0.4989 0.9699; 0.1667 0.7512 0.9699; 0.0052 0.6628 0.2199; 0.1667 0.9162 0.2199; 0.0032 0.4989 0.4699; 0.1667 0.7512 0.4699; 0.0052 0.6628 0.7199; 0.1667 0.9162 0.7199; 0.3321 0.0010 0.9699; 0.4973 0.2545 0.9699; 0.3343 0.1671 0.2199; 0.4979 0.4233 0.2199; 0.3321 0.0010 0.4699; 0.4973 0.2545 0.4699; 0.3343 0.1671 0.7199; 0.4979 0.4233 0.7199; 0.3301 0.4990 0.9699; 0.4980 0.7452 0.9699; 0.3282 0.6629 0.2199; 0.4780 0.9034 0.2200; 0.3301 0.4990 0.4699; 0.4980 0.7452 0.4699; 0.3282 0.6629 0.7199; 0.4780 0.9034 0.7200; 0.6667 0.0004 0.9698; 0.8360 0.2544 0.9698; 0.6666 0.1932 0.2198; 0.8354 0.4232 0.2199; 0.6667 0.0004 0.4698; 0.8360 0.2544 0.4698; 0.6666 0.1932 0.7198; 0.8354 0.4232 0.7199; 0.6667 0.5005 0.9699; 0.8355 0.7452 0.9699; 0.6667 0.6667 0.2199; 0.8554 0.9033 0.2198; 0.6667 0.5005 0.4699; 0.8355 0.7452 0.4699; 0.6667 0.6667 0.7199; 0.8554 0.9033 0.7198", "O": "0.0054 0.0019 0.2198; 0.1667 0.2472 0.2198; 0.9990 0.1669 0.4698; 0.1667 0.4131 0.4698; 0.0054 0.0019 0.7198; 0.1667 0.2472 0.7198; 0.9990 0.1669 0.9698; 0.1667 0.4131 0.9698; 0.0043 0.4986 0.2198; 0.1667 0.7509 0.2198; 0.0033 0.6645 0.4698; 0.1666 0.9165 0.4698; 0.0043 0.4986 0.7198; 0.1667 0.7509 0.7198; 0.0033 0.6645 0.9698; 0.1666 0.9165 0.9698; 0.3280 0.0018 0.2198; 0.4939 0.2583 0.2198; 0.3343 0.1669 0.4698; 0.4988 0.4209 0.4698; 0.3280 0.0018 0.7198; 0.4939 0.2583 0.7198; 0.3343 0.1669 0.9698; 0.4988 0.4209 0.9698; 0.3291 0.4987 0.2198; 0.4960 0.7410 0.2199; 0.3300 0.6646 0.4698; 0.4914 0.9104 0.4699; 0.3291 0.4987 0.7198; 0.4960 0.7410 0.7199; 0.3300 0.6646 0.9698; 0.4914 0.9104 0.9699; 0.8394 0.2582 0.2198; 0.6666 0.1783 0.4697; 0.8345 0.4209 0.4698; 0.8394 0.2582 0.7198; 0.6666 0.1783 0.9697; 0.8345 0.4209 0.9698; 0.6667 0.5006 0.2198; 0.8374 0.7410 0.2198; 0.6667 0.6667 0.4698; 0.8419 0.9104 0.4698; 0.6667 0.5006 0.7198; 0.8374 0.7410 0.7198; 0.6667 0.6667 0.9698; 0.8419 0.9104 0.9698", "S": "0.6667 0.0019 0.2198; 0.6667 0.0019 0.7198"}}, "run_times": ["one route's r²SCAN+rVV10 relaxations and elastic bands in our DFT code, with starts and steps from PET-MAD (96 atoms): 491 s on 8 vCPUs (AMD EPYC 9755).", "a search for paths with PET-MAD, and its r²SCAN+rVV10 saddles in our DFT code, 2 runs (96 atoms): 1,901 to 3,717 s each on 16 vCPUs (AMD EPYC 9755).", "r²SCAN+rVV10 single points in our DFT code, with a search for lower electronic states and Bader charges (96 atoms): 612 s on 8 vCPUs (AMD EPYC 9755).", "the phases, bands and saddle relaxed again in r²SCAN, in our DFT code, with steps from PET-MAD (96 atoms): 530 s on 8 vCPUs (AMD EPYC 9755).", "r²SCAN single points in our DFT code, with a search for lower electronic states (96 atoms): 145 s on 8 vCPUs (AMD EPYC 9755).", "the phases, bands and saddle relaxed again in PBEsol, in our DFT code, with steps from PET-MAD (96 atoms): 406 s on 8 vCPUs (AMD EPYC 9755).", "PBEsol single points in our DFT code, with a search for lower electronic states (96 atoms): 246 s on 8 vCPUs (AMD EPYC 9755).", "the phases, bands and saddle relaxed again in LDA, in our DFT code, with steps from PET-MAD (96 atoms): 454 s on 8 vCPUs (AMD EPYC 9755).", "LDA single points in our DFT code, with a search for lower electronic states (96 atoms): 104 s on 8 vCPUs (AMD EPYC 9755).", "HSE06 single points in our DFT code, with a search for lower electronic states (96 atoms): 41 s on one H100.", "r²SCAN+rVV10 single points in our DFT code, with a search for lower electronic states and Berry phases (96 atoms): 306 s on 8 vCPUs (AMD EPYC 9755).", "r²SCAN single points in our DFT code, with a search for lower electronic states and Berry phases (96 atoms): 200 s on 8 vCPUs (AMD EPYC 9755).", "PBEsol single points in our DFT code, with a search for lower electronic states and Berry phases (96 atoms): 146 s on 8 vCPUs (AMD EPYC 9755).", "LDA single points in our DFT code, with a search for lower electronic states and Berry phases (96 atoms): 174 s on 8 vCPUs (AMD EPYC 9755)."]}